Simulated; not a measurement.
{"formula": "Ca4Ni3C5", "space_group": "C2/m", "property": "Seebeck coefficient against doping and temperature", "of": {"carriers": "electrons"}, "method": {"name": "Boltzmann equation at a constant relaxation time, on HSE06's bands with spin–orbit coupling, as our own script fitted them to its levels and r²SCAN's", "program": "The DFT code and BoltzTraP2 26.3.1", "known_error": "In our tests on five undoped semimetals at 300 K, it had the wrong sign in two, and missed the measured coefficients by 8 to 79 μV/K, while it gave another, Fe₂VAl, a false gap of about 1 eV. In later tests with the DFT code on ScAs and WSi₂, whose bands overlap by over 1 eV, it had the right signs, and missed their small coefficients by up to 7 μV/K. Our only test on a doped crystal whose bands overlap by over 0.1 eV in r²SCAN was Cu₃SbSe₄, which is really a semiconductor, and there it missed measured coefficients by up to 370 μV/K. Our checks add no k-points between the lines that a note describes, so a value can occasionally be off by several times what they show, above all where many bands cross near an edge, as in a supercell."}, "notes": ["Each mass is that of one parabolic band with as many electrons and the same conductivity or Seebeck coefficient. Those are of the electrons alone, and count the undoped crystal's own among them.", "The values without an axis are for grains of all orientations side by side. In so low a symmetry the axes are the conductivity's principal ones, which are found anew at each doping and temperature.", "While one sign of carrier conducts, the coefficient depends on how the relaxation time changes with energy, and not on its length. The second set of values has scattering in proportion to the density of states, which in doped crystals missed measurements by more, nearly always falling short, and sometimes had the wrong sign. Among undoped semimetals it had the measured sign in CoSi, NbP, NbAs, TaAs and ScAs, but on r²SCAN's bands not in Fe₂VAl.", "Doping only moves the Fermi level in the static crystal's bands, which is crude at 10²¹ per cm³. Phonon drag and polarons are left out, and whether the crystal can be so doped or so heated isn't calculated."], "caution": "Some of these results are doubtful; see the notes after them.", "values": {"net_doping_per_cm3": [1e+18, 1e+19, 1e+20, 1e+21], "seebeck_coefficient_microvolt_per_K": {"300 K": [0, 0, -1, -13], "600 K": [-7, -7, -8, -24], "900 K": [-16, -16, -18, -33]}, "seebeck_coefficient_with_scattering_by_density_of_states_microvolt_per_K": {"300 K": [-20, -20, -22, -24], "600 K": [-41, -41, -43, -33], "900 K": [-47, -47, -48, -34]}, "seebeck_coefficient_by_axis_microvolt_per_K": {"best conducting": {"300 K": [-21, -21, -20, -16], "600 K": [-44, -44, -42, -32], "900 K": [-64, -64, -62, -48]}, "second": {"300 K": [53, 53, 55, -19], "600 K": [85, 85, 87, -37], "900 K": [100, 100, 102, -54]}, "third": {"300 K": [-24, -23, -23, 24], "600 K": [-46, -46, -45, 60], "900 K": [-67, -67, -66, 85]}}, "conductivity_over_relaxation_time_1e18_per_ohm_m_s": {"300 K": [46, 46, 46, 52], "600 K": [46, 46, 47, 54], "900 K": [48, 48, 48, 57]}, "conductivity_over_relaxation_time_by_axis_1e18_per_ohm_m_s": {"best conducting": {"300 K": [80, 80, 83, 110], "600 K": [80, 81, 84, 120], "900 K": [82, 83, 86, 120]}, "second": {"300 K": [39, 39, 36, 27], "600 K": [40, 40, 37, 28], "900 K": [42, 42, 40, 29]}, "third": {"300 K": [18, 18, 18, 13], "600 K": [18, 18, 19, 16], "900 K": [19, 19, 20, 21]}}, "undoped_seebeck_coefficient_microvolt_per_K": {"300 K": 0, "600 K": -7, "900 K": -16}, "undoped_seebeck_coefficient_with_scattering_by_density_of_states_microvolt_per_K": {"300 K": -20, "600 K": -41, "900 K": -47}, "undoped_seebeck_coefficient_by_axis_microvolt_per_K": {"best conducting": {"300 K": -21, "600 K": -44, "900 K": -64}, "second": {"300 K": 53, "600 K": 85, "900 K": 100}, "third": {"300 K": -24, "600 K": -46, "900 K": -67}}, "undoped_conductivity_over_relaxation_time_1e18_per_ohm_m_s": {"300 K": 46, "600 K": 46, "900 K": 48}, "undoped_conductivity_over_relaxation_time_by_axis_1e18_per_ohm_m_s": {"best conducting": {"300 K": 80, "600 K": 80, "900 K": 82}, "second": {"300 K": 39, "600 K": 41, "900 K": 42}, "third": {"300 K": 18, "600 K": 18, "900 K": 19}}, "undoped_carriers_of_each_sign_per_cm3": {"300 K": 5.1e+20, "600 K": 5.6e+20, "900 K": 6.2e+20}, "fermi_level_above_the_conduction_band_bottom_eV": {"300 K": [0.31, 0.31, 0.32, 0.47], "600 K": [0.32, 0.32, 0.33, 0.48], "900 K": [0.33, 0.33, 0.34, 0.48]}, "conductivity_mass_in_electron_masses": {"300 K": [0.52, 0.52, 0.52, 0.59], "600 K": [0.54, 0.54, 0.54, 0.61], "900 K": [0.56, 0.56, 0.57, 0.64]}, "seebeck_mass_in_electron_masses": {"300 K": [0.72, 0.72, 0.72, 0.71], "600 K": [0.72, 0.72, 0.72, 0.72], "900 K": [0.72, 0.72, 0.72, 0.72]}, "highest_power_factor_over_relaxation_time_1e10_W_per_m_K2_s": {"300 K": 0.87, "600 K": 3.1, "900 K": 6.1}, "doping_at_that_power_factor_per_cm3": {"300 K": 1e+21, "600 K": 1e+21, "900 K": 1e+21}, "seebeck_coefficient_at_that_power_factor_microvolt_per_K": {"300 K": -13, "600 K": -24, "900 K": -33}, "overlap_of_these_bands_eV": 0.51}, "structure": {"cell": {"a": 11.049, "b": 3.744, "c": 9.743, "beta": 112.56}, "sites": [["Ca", "4i", 0.1001, 0, 0.3983], ["Ca", "4i", 0.2555, 0, 0.8368], ["Ni", "2a", 0, 0, 0], ["Ni", "4i", 0.4589, 0, 0.163], ["C", "2b", 0, 0.5, 0], ["C", "4i", 0.3277, 0, 0.3888], ["C", "4i", 0.3983, 0, 0.3095]], "relaxed_in": "r²SCAN", "starting_structure": "a calculated one from the Materials Project"}, "ground_state": {"method": "r²SCAN", "program": "dft", "energy_above_hull_meV_per_atom": 0, "magnetic_order": "none"}, "notes_on_the_results": {"notes": ["The bands are r²SCAN's, corrected by a fit to HSE06's own levels at 51 k-points. Near the edges the fit misses a point that is left out of it by about 12 meV, on average.", "The bands have an overlap of 0.51 eV. A narrow gap or an overlap can change much with the method, and these results with it. HSE06 was made self-consistent on a thin k-mesh, which can widen a narrow gap by about 0.05 eV.", "Within 0.3 eV of their bottom, the conduction bands have minima at the zone-boundary point k = (0, 0, 0.5) (one valley). Here k is in the reciprocal axes of the conventional cell. Valleys with a barrier of under 15 meV between them count as one. Where two bands cross, the interpolation can make the crossing look like a valley.", "The sums count the calculated bands' states within 1.2 eV of the band edges, with BoltzTraP2's limit on the Fermi function's argument (fd._FD_XMAX) set to 60. For the second set, our script finds the mean squared velocity at each energy in bins of 0.005 meV, on up to eight randomly shifted k-meshes.", "BoltzTraP2 interpolated the bands from 3,900 k-points that symmetry leaves distinct, and misses further points near the edges by about 2 meV. The crystal's lattice planes lie up to 9.0 Å apart, so each k-point near a band edge was put on a line of 16 across the zone, at right angles to those planes. As a check, the sums were repeated with lines of half as many, and with a Fourier series that is smoother from one line to the next, and on a coarser mesh of the interpolated bands, each time with other random shifts. That changes the given tables of Seebeck coefficients and conductivities by 2% or less, with a coefficient's size taken as at least 86 μV/K and at most 500.", "If the real crystal has a gap, even HSE06 may leave it too narrow or closed, since the structure was relaxed without one, which can move the bonds that set it.", "The undoped crystal's own electrons and holes change the coefficient by 10 μV/K or more up to 10²⁰ per cm³ at 300 K, up to 10²¹ at 600 K and up to 10²¹ at 900 K, and the second set's often at heavier doping and lower temperature too. Those values hang on the overlap, and on giving electrons and holes the same relaxation time.", "The undoped values hang on the overlap, and the coefficient above all on the assumption that electrons and holes have the same relaxation time.", "The highest power factor is sought among the dopings of 10¹⁷ to 10²¹ per cm³ that give the coefficient the carriers' own sign, and leave the Fermi level within 0.5 eV of the overlap. At 300, 600 and 900 K it is still rising at one of those limits. At 300, 600 and 900 K its coefficient is under 100 μV/K in size, so the carriers' own conduction of heat would leave a poor thermoelectric."]}, "run_times": {"this_property": ["r²SCAN+SOC single point with band energies, 11 runs (12 atoms, 288 k-points): from 23 s (bands at 9 k-points) to 46 s (bands at 88 k-points) on 16 vCPUs (AMD EPYC), summing to 6.7 min.", "Gaussian-process model of a hybrid's correction to the bands, 4 runs: 1 s each on 4 vCPUs (Intel Xeon), summing to 4 s.", "HSE06+SOC single point with band energies, 3 runs (12 atoms, 25 k-points, light settings): from 69 s (bands at 12 k-points) to 82 s (bands at 18 k-points) on 16 vCPUs (AMD EPYC), summing to 3.7 min.", "r²SCAN+SOC single point with band energies, 26 runs (12 atoms, 288 k-points): from 56 s to 7.8 min (both of those: bands at 125 k-points) on 16 vCPUs (Intel Xeon), summing to 61 min.", "BoltzTraP2, band interpolation and Boltzmann transport, 4 runs (12 atoms, 8 bands): from 2.2 min (2,314 irreducible k-points) to 5.1 min (3,900 irreducible k-points) on 16 vCPUs, summing to 15 min.", "BoltzTraP2, band interpolation and search for valleys (12 atoms, 8 bands, 671 irreducible k-points): 30 s on 4 vCPUs (AMD EPYC).", "Together these used 23 vCPU-hours."]}}